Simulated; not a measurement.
{"material": "amorphous Y₀.₆B₀.₄O₁.₅ on Si", "family": "amorphous insulators on silicon, germanium and other cubic channels", "design": {"channel": "Si", "host": "Y", "guest": "B", "share": 0.4, "nitrogen": 0}, "what": "one periodic stack of amorphous Y₀.₆B₀.₄O₁.₅ and Si(001), with two interfaces", "formula": "Y29B19O88Si88", "method": "A stack is periodic, with two abrupt interfaces on Si(001), and has no native oxide, interlayer, hydrogen or fixed charge. The insulator has just enough extra anions to take the electrons of the faces' cut bonds. The insulator was melted and quenched between the faces by the learned potential PET-MAD, with every mass set to 25 u, under restraints that keep the channel whole, its back bonds free of anions, the anions apart and the film unpolarised. Then r²SCAN relaxed it for up to about eight steps at one k-point, with the channel's inner planes held, and lined up the two sides by the potentials at their atoms. The insulator's edges are medians over 6 cells of the glass alone, which PET-MAD quenched and r²SCAN relaxed. They are from PBE0 with 1/ε∞ of exact exchange, in one snapshot of PET-MAD's zero-point and 300 K vibrations. The channel's edges are HSE06's at r²SCAN's lattice, with the valence edge raised as spin–orbit coupling raises r²SCAN's. The code is our DFT code, but for the channel's lattice and spin–orbit shift and the glass's ε∞, which are VASP's.", "check_against_measurements": {"summary": "This method failed its check, against internal photoemission from one group on 12 channels and photoemission from seven groups on silicon. Between channels, a change in the insulator's conduction edge over the channel's valence edge was 0.68 eV off (root mean square), where 0.5 was allowed and predicting no change gives 0.70. A change of insulator was 0.69 eV off for electrons, against 0.64, and 0.87 for holes, against 0.92. Without silica, both were about twice as far off as predicting no change. Against internal photoemission, the conduction edges of insulators other than silica lay 0.5 eV too low on silicon, on average, and 0.5 eV too high on germanium. Barriers for holes were 0.7 eV too high on average, and Al₂O₃'s and HfO₂'s on silicon 0.9 to 2.3 eV too high. Nine of the alloy channels weren't compared, SiGe among them. The channel's gap, which the barrier for electrons subtracts, is unchecked, as are the density, the permittivity and the bonds.", "properties": {}}, "caveats": ["The potential feels no long-range field, and it sets where the ions near the interface end up, and so the interface's dipole. Melting eight pairs again in r²SCAN moved their mean barriers by up to 0.7 eV, and the standard errors leave that out.", "A stack has a gap if r²SCAN gives it over 0.3 eV at its one k-point. The others are averaged in, and the mean is unsound if they are the majority.", "By our own rule, a cell is partly crystallised if its cations' strongest Bragg peak is over half a perfect crystal's. Glassy ones have 0.15 to 0.4 of it, and some lie between.", "The hybrid's gaps of these glasses can miss those of real films by about 2 eV either way. Silica's is 9.9 eV against a measured 8.9 (Afanas'ev and Stesmans, 2000)."], "against_photoemission": "This very pair wasn't compared. In the check's Y₂O₃ on Si, the insulator's conduction edge over the channel's valence edge is 0.13 eV below the median of 2 series of measurements (whose values span 0.4 eV), and the barrier for holes is 0.14 eV below the median of 2 series of measurements (whose values span 0.8 eV). This design may miss by another amount.", "this_stack": {"electron_barrier_ev": 2.008, "hole_barrier_ev": 3.694, "r2scan_gap_at_one_k_point_ev": 1.077}, "mean_of_all_stacks": {"electron_barrier_ev": 2.144, "hole_barrier_ev": 3.558, "percent_with_a_gap": 100.0}, "partly_crystallised": false, "strongest_bragg_peak_of_the_cations": 0.193, "mean_atom_of_the_channel_faces": {"bonds_to_insulator_anions": 2.0, "bonds_to_insulator_cations": 0.0, "bonds_along_the_face": 0.0, "share_with_under_four_bonds": 0.0}, "largest_force_left_ev_angstrom": 0.079, "quench_ps": 13.8, "structure_from_learned_potential": {"lattice_angstrom": [[10.88, 0.0, 0.0], [0.0, 10.88, 0.0], [0.0, 0.0, 31.119]], "sites_fractional": [["Si", 0.9938, 0.9753, 0.4343], ["Si", 0.2893, 0.2699, 0.4438], ["Si", 0.0168, 0.5188, 0.4388], ["Si", 0.2285, 0.7243, 0.4432], ["Si", 0.5254, 0.017, 0.4368], ["Si", 0.7296, 0.227, 0.4457], ["Si", 0.4874, 0.4839, 0.4363], ["Si", 0.7874, 0.7668, 0.4422], ["Si", 0.1314, 0.3706, 0.3994], ["Si", 0.3852, 0.1302, 0.3938], ["Si", 0.1328, 0.8664, 0.3925], ["Si", 0.374, 0.6257, 0.3956], ["Si", 0.632, 0.3711, 0.3961], ["Si", 0.8769, 0.1271, 0.3983], ["Si", 0.6361, 0.8712, 0.3971], ["Si", 0.8837, 0.6285, 0.3928], ["Si", 0.0028, 0.2512, 0.3531], ["Si", 0.2545, 0.0033, 0.351], ["Si", 0.0031, 0.7511, 0.348], ["Si", 0.249, 0.4982, 0.3516], ["Si", 0.5049, 0.2539, 0.3493], ["Si", 0.7532, 0.0014, 0.3516], ["Si", 0.5029, 0.7516, 0.3523], ["Si", 0.7524, 0.5016, 0.3513], ["Si", 0.125, 0.125, 0.3059], ["Si", 0.375, 0.375, 0.3059], ["Si", 0.125, 0.625, 0.3059], ["Si", 0.375, 0.875, 0.3059], ["Si", 0.625, 0.125, 0.3059], ["Si", 0.875, 0.375, 0.3059], ["Si", 0.625, 0.625, 0.3059], ["Si", 0.875, 0.875, 0.3059], ["Si", 0.0, 0.0, 0.2622], ["Si", 0.25, 0.25, 0.2622], ["Si", 0.0, 0.5, 0.2622], ["Si", 0.25, 0.75, 0.2622], ["Si", 0.5, 0.0, 0.2622], ["Si", 0.75, 0.25, 0.2622], ["Si", 0.5, 0.5, 0.2622], ["Si", 0.75, 0.75, 0.2622], ["Si", 0.125, 0.375, 0.2185], ["Si", 0.375, 0.125, 0.2185], ["Si", 0.125, 0.875, 0.2185], ["Si", 0.375, 0.625, 0.2185], ["Si", 0.625, 0.375, 0.2185], ["Si", 0.875, 0.125, 0.2185], ["Si", 0.625, 0.875, 0.2185], ["Si", 0.875, 0.625, 0.2185], ["Si", 0.0, 0.25, 0.1748], ["Si", 0.25, 0.0, 0.1748], ["Si", 0.0, 0.75, 0.1748], ["Si", 0.25, 0.5, 0.1748], ["Si", 0.5, 0.25, 0.1748], ["Si", 0.75, 0.0, 0.1748], ["Si", 0.5, 0.75, 0.1748], ["Si", 0.75, 0.5, 0.1748], ["Si", 0.125, 0.125, 0.1311], ["Si", 0.375, 0.375, 0.1311], ["Si", 0.125, 0.625, 0.1311], ["Si", 0.375, 0.875, 0.1311], ["Si", 0.625, 0.125, 0.1311], ["Si", 0.875, 0.375, 0.1311], ["Si", 0.625, 0.625, 0.1311], ["Si", 0.875, 0.875, 0.1311], ["Si", 0.0078, 0.995, 0.0871], ["Si", 0.2528, 0.2478, 0.0891], ["Si", 0.0022, 0.4978, 0.0873], ["Si", 0.2539, 0.7489, 0.0842], ["Si", 0.5018, 0.9976, 0.0866], ["Si", 0.7537, 0.2493, 0.0861], ["Si", 0.5028, 0.5005, 0.0858], ["Si", 0.748, 0.752, 0.0898], ["Si", 0.1332, 0.3724, 0.045], ["Si", 0.3796, 0.1283, 0.0446], ["Si", 0.1352, 0.8789, 0.0392], ["Si", 0.3806, 0.6241, 0.0391], ["Si", 0.6362, 0.3812, 0.0415], ["Si", 0.8845, 0.1218, 0.0445], ["Si", 0.6282, 0.8711, 0.0434], ["Si", 0.8793, 0.6357, 0.0482], ["Si", 0.0265, 0.231, 0.0013], ["Si", 0.2419, 0.0324, 0.9962], ["Si", 0.9853, 0.7671, 0.0006], ["Si", 0.2774, 0.4688, 0.9989], ["Si", 0.4909, 0.268, 0.0018], ["Si", 0.7798, 0.974, 0.0031], ["Si", 0.5247, 0.7348, 0.9953], ["Si", 0.7432, 0.5392, 0.0016], ["O", 0.5031, 0.8957, 0.8643], ["O", 0.7682, 0.4957, 0.5693], ["O", 0.7198, 0.1699, 0.6422], ["O", 0.5763, 0.1518, 0.5565], ["Y", 0.7559, 0.0396, 0.7277], ["O", 0.9248, 0.2629, 0.6032], ["Y", 0.9007, 0.4606, 0.6205], ["O", 0.2836, 0.5772, 0.865], ["O", 0.7023, 0.8578, 0.8365], ["O", 0.027, 0.6889, 0.9601], ["B", 0.5813, 0.8088, 0.7371], ["O", 0.5472, 0.3864, 0.7445], ["O", 0.5716, 0.312, 0.8209], ["O", 0.381, 0.3881, 0.4556], ["B", 0.8712, 0.4182, 0.7853], ["Y", 0.3694, 0.7422, 0.8882], ["Y", 0.8393, 0.7736, 0.6613], ["O", 0.9086, 0.9211, 0.7896], ["Y", 0.0629, 0.1087, 0.6006], ["O", 0.1777, 0.7173, 0.6117], ["O", 0.2681, 0.0438, 0.8063], ["O", 0.5433, 0.2082, 0.9573], ["B", 0.5184, 0.0473, 0.5702], ["O", 0.5143, 0.5399, 0.6706], ["O", 0.238, 0.3642, 0.6921], ["B", 0.5602, 0.8826, 0.6284], ["O", 0.4424, 0.7024, 0.5758], ["B", 0.0169, 0.1655, 0.8674], ["O", 0.6304, 0.629, 0.9804], ["O", 0.6521, 0.8007, 0.6362], ["O", 0.0022, 0.6444, 0.6457], ["O", 0.451, 0.8847, 0.6505], ["B", 0.5556, 0.3465, 0.7831], ["O", 0.2732, 0.2011, 0.4893], ["O", 0.6889, 0.3743, 0.9023], ["O", 0.0063, 0.6985, 0.822], ["O", 0.544, 0.5428, 0.4802], ["Y", 0.1888, 0.5486, 0.6651], ["O", 0.7661, 0.368, 0.6683], ["O", 0.1198, 0.9311, 0.731], ["O", 0.0719, 0.0055, 0.4775], ["B", 0.3628, 0.489, 0.8785], ["Y", 0.2331, 0.0577, 0.8845], ["O", 0.265, 0.4296, 0.5561], ["O", 0.8812, 0.8713, 0.988], ["Y", 0.3847, 0.5754, 0.5288], ["O", 0.5067, 0.4506, 0.5658], ["O", 0.9348, 0.4762, 0.4785], ["O", 0.1178, 0.2363, 0.8733], ["O", 0.4192, 0.1191, 0.8776], ["B", 0.7936, 0.2471, 0.6708], ["O", 0.959, 0.2984, 0.9611], ["B", 0.0536, 0.7248, 0.6158], ["O", 0.313, 0.0058, 0.9512], ["O", 0.0862, 0.1041, 0.6855], ["O", 0.7607, 0.5947, 0.6509], ["O", 0.4836, 0.8005, 0.9505], ["Y", 0.7489, 0.5016, 0.5016], ["Y", 0.5097, 0.0582, 0.8151], ["O", 0.9256, 0.9473, 0.692], ["O", 0.7587, 0.2833, 0.4935], ["O", 0.569, 0.6937, 0.8596], ["O", 0.1996, 0.5273, 0.7759], ["Y", 0.3227, 0.8694, 0.7168], ["Y", 0.7782, 0.2215, 0.9289], ["B", 0.1865, 0.3769, 0.5852], ["B", 0.0379, 0.9847, 0.7047], ["B", 0.28, 0.1562, 0.786], ["O", 0.5841, 0.9647, 0.5946], ["O", 0.8317, 0.627, 0.8588], ["O", 0.2093, 0.4995, 0.9551], ["B", 0.9884, 0.5917, 0.7183], ["O", 0.2712, 0.7722, 0.4903], ["O", 0.3052, 0.0835, 0.7004], ["O", 0.4519, 0.9609, 0.4761], ["O", 0.8915, 0.8756, 0.4567], ["O", 0.468, 0.5089, 0.9023], ["B", 0.5971, 0.1757, 0.6586], ["O", 0.5863, 0.1348, 0.6999], ["O", 0.1091, 0.4463, 0.6098], ["O", 0.1858, 0.2382, 0.7793], ["O", 0.3361, 0.3705, 0.8656], ["O", 0.7614, 0.7016, 0.4875], ["O", 0.8661, 0.2027, 0.7028], ["B", 0.4648, 0.6337, 0.6937], ["Y", 0.6985, 0.5147, 0.7093], ["Y", 0.1117, 0.883, 0.8076], ["O", 0.3856, 0.3678, 0.9876], ["O", 0.2062, 0.9809, 0.642], ["O", 0.7743, 0.4784, 0.7787], ["Y", 0.6762, 0.5656, 0.9028], ["O", 0.6289, 0.1176, 0.4534], ["Y", 0.1647, 0.4112, 0.831], ["O", 0.9042, 0.0459, 0.5589], ["O", 0.8172, 0.5146, 0.9573], ["O", 0.1231, 0.6192, 0.4544], ["O", 0.9708, 0.3601, 0.7895], ["Y", 0.8248, 0.746, 0.7926], ["O", 0.4992, 0.2325, 0.6393], ["O", 0.3989, 0.1887, 0.774], ["O", 0.6596, 0.1072, 0.882], ["O", 0.9691, 0.8027, 0.5976], ["O", 0.6943, 0.0929, 0.7882], ["O", 0.7219, 0.0326, 0.96], ["O", 0.207, 0.2517, 0.5931], ["Y", 0.6004, 0.5927, 0.6049], ["Y", 0.2718, 0.0024, 0.5004], ["Y", 0.3156, 0.8592, 0.5958], ["O", 0.996, 0.4733, 0.7029], ["Y", 0.9813, 0.8901, 0.5309], ["O", 0.5497, 0.6864, 0.724], ["B", 0.1863, 0.6412, 0.761], ["O", 0.3472, 0.6726, 0.6907], ["O", 0.8795, 0.6509, 0.7265], ["O", 0.3938, 0.0367, 0.5638], ["Y", 0.7775, 0.1955, 0.5624], ["Y", 0.5094, 0.2972, 0.89], ["O", 0.7039, 0.8349, 0.7332], ["O", 0.0318, 0.0412, 0.8565], ["O", 0.898, 0.2021, 0.8734], ["O", 0.2429, 0.7493, 0.7719], ["B", 0.5958, 0.8132, 0.8529], ["B", 0.9559, 0.6161, 0.8512], ["Y", 0.0723, 0.2929, 0.7239], ["Y", 0.4127, 0.2763, 0.571], ["Y", 0.5309, 0.0114, 0.9276], ["B", 0.2086, 0.0594, 0.6752], ["O", 0.2286, 0.8645, 0.868], ["O", 0.1291, 0.1298, 0.9833], ["O", 0.0223, 0.5206, 0.869], ["O", 0.1005, 0.6545, 0.7248], ["Y", 0.8136, 0.0365, 0.8394], ["O", 0.4973, 0.8877, 0.7539], ["Y", 0.018, 0.5002, 0.9389], ["Y", 0.4056, 0.2597, 0.7056], ["O", 0.1549, 0.9566, 0.5573]]}, "structure_after_r2scan": {"lattice_angstrom": [[10.88, 0.0, 0.0], [0.0, 10.88, 0.0], [0.0, 0.0, 31.119]], "sites_fractional": [["Si", 0.986, 0.9797, 0.4314], ["Si", 0.2866, 0.2703, 0.4433], ["Si", 0.0116, 0.5178, 0.4375], ["Si", 0.2207, 0.7253, 0.4413], ["Si", 0.5177, 0.0166, 0.4356], ["Si", 0.7202, 0.2271, 0.4439], ["Si", 0.4824, 0.4866, 0.4351], ["Si", 0.7821, 0.7663, 0.4394], ["Si", 0.1274, 0.3686, 0.4], ["Si", 0.3816, 0.1318, 0.3932], ["Si", 0.1283, 0.8695, 0.3917], ["Si", 0.3693, 0.6277, 0.3949], ["Si", 0.6269, 0.3727, 0.3954], ["Si", 0.8702, 0.1306, 0.3969], ["Si", 0.6297, 0.8705, 0.3968], ["Si", 0.8805, 0.6277, 0.3917], ["Si", 0.0011, 0.2508, 0.3523], ["Si", 0.2534, 0.0031, 0.3504], ["Si", 0.0016, 0.7502, 0.3474], ["Si", 0.2466, 0.4962, 0.3516], ["Si", 0.5028, 0.2533, 0.3487], ["Si", 0.7499, 0.9996, 0.3512], ["Si", 0.5007, 0.7506, 0.3514], ["Si", 0.7507, 0.5005, 0.3505], ["Si", 0.125, 0.125, 0.3059], ["Si", 0.375, 0.375, 0.3059], ["Si", 0.125, 0.625, 0.3059], ["Si", 0.375, 0.875, 0.3059], ["Si", 0.625, 0.125, 0.3059], ["Si", 0.875, 0.375, 0.3059], ["Si", 0.625, 0.625, 0.3059], ["Si", 0.875, 0.875, 0.3059], ["Si", 0.0, 0.0, 0.2622], ["Si", 0.25, 0.25, 0.2622], ["Si", 0.0, 0.5, 0.2622], ["Si", 0.25, 0.75, 0.2622], ["Si", 0.5, 0.0, 0.2622], ["Si", 0.75, 0.25, 0.2622], ["Si", 0.5, 0.5, 0.2622], ["Si", 0.75, 0.75, 0.2622], ["Si", 0.125, 0.375, 0.2185], ["Si", 0.375, 0.125, 0.2185], ["Si", 0.125, 0.875, 0.2185], ["Si", 0.375, 0.625, 0.2185], ["Si", 0.625, 0.375, 0.2185], ["Si", 0.875, 0.125, 0.2185], ["Si", 0.625, 0.875, 0.2185], ["Si", 0.875, 0.625, 0.2185], ["Si", 0.0, 0.25, 0.1748], ["Si", 0.25, 0.0, 0.1748], ["Si", 0.0, 0.75, 0.1748], ["Si", 0.25, 0.5, 0.1748], ["Si", 0.5, 0.25, 0.1748], ["Si", 0.75, 0.0, 0.1748], ["Si", 0.5, 0.75, 0.1748], ["Si", 0.75, 0.5, 0.1748], ["Si", 0.125, 0.125, 0.1311], ["Si", 0.375, 0.375, 0.1311], ["Si", 0.125, 0.625, 0.1311], ["Si", 0.375, 0.875, 0.1311], ["Si", 0.625, 0.125, 0.1311], ["Si", 0.875, 0.375, 0.1311], ["Si", 0.625, 0.625, 0.1311], ["Si", 0.875, 0.875, 0.1311], ["Si", 0.0036, 0.9967, 0.0867], ["Si", 0.2489, 0.2494, 0.0885], ["Si", 0.9997, 0.4992, 0.0864], ["Si", 0.25, 0.7503, 0.084], ["Si", 0.4988, 0.9996, 0.0861], ["Si", 0.7509, 0.2506, 0.0858], ["Si", 0.4989, 0.5028, 0.0858], ["Si", 0.7462, 0.7527, 0.0889], ["Si", 0.1253, 0.3691, 0.0434], ["Si", 0.3703, 0.1259, 0.0435], ["Si", 0.1251, 0.8761, 0.0383], ["Si", 0.3731, 0.6226, 0.0383], ["Si", 0.628, 0.3803, 0.0412], ["Si", 0.877, 0.1204, 0.0434], ["Si", 0.6239, 0.8727, 0.0423], ["Si", 0.8723, 0.6325, 0.0458], ["Si", 0.016, 0.2276, 0.9991], ["Si", 0.229, 0.0287, 0.9956], ["Si", 0.9727, 0.7672, 0.9981], ["Si", 0.2675, 0.4674, 0.9974], ["Si", 0.4789, 0.2698, 0.0022], ["Si", 0.7714, 0.9765, 0.0001], ["Si", 0.5175, 0.7354, 0.9957], ["Si", 0.7325, 0.535, 0.9997], ["O", 0.4705, 0.9033, 0.8646], ["O", 0.7377, 0.4933, 0.5672], ["O", 0.6824, 0.1624, 0.637], ["O", 0.5445, 0.1426, 0.5524], ["Y", 0.7149, 0.0335, 0.7267], ["O", 0.8899, 0.254, 0.6016], ["Y", 0.8658, 0.453, 0.619], ["O", 0.2478, 0.5916, 0.8637], ["O", 0.6657, 0.8622, 0.833], ["O", 0.0098, 0.6885, 0.9567], ["B", 0.5493, 0.7952, 0.7308], ["O", 0.5071, 0.3768, 0.7448], ["O", 0.5192, 0.3028, 0.8218], ["O", 0.3749, 0.3918, 0.4551], ["B", 0.8327, 0.4014, 0.784], ["Y", 0.3384, 0.749, 0.8918], ["Y", 0.7995, 0.7645, 0.6598], ["O", 0.8764, 0.9227, 0.7883], ["Y", 0.0301, 0.1018, 0.5966], ["O", 0.141, 0.7099, 0.6099], ["O", 0.2337, 0.0474, 0.8085], ["O", 0.5333, 0.2098, 0.9574], ["B", 0.4874, 0.0393, 0.5671], ["O", 0.4744, 0.5215, 0.6682], ["O", 0.2012, 0.3553, 0.6879], ["B", 0.5251, 0.8721, 0.6242], ["O", 0.4089, 0.6897, 0.5734], ["B", 0.9845, 0.1681, 0.8664], ["O", 0.6215, 0.6288, 0.9792], ["O", 0.6155, 0.789, 0.6325], ["O", 0.9637, 0.6391, 0.6428], ["O", 0.4151, 0.8755, 0.6457], ["B", 0.5105, 0.3375, 0.7834], ["O", 0.2764, 0.2028, 0.4902], ["O", 0.6489, 0.3804, 0.8989], ["O", 0.9739, 0.6988, 0.8199], ["O", 0.5375, 0.546, 0.4793], ["Y", 0.1524, 0.5411, 0.662], ["O", 0.7295, 0.3576, 0.6648], ["O", 0.0831, 0.9297, 0.729], ["O", 0.0571, 0.0115, 0.4758], ["B", 0.3253, 0.5023, 0.8768], ["Y", 0.1999, 0.0582, 0.8863], ["O", 0.2286, 0.4287, 0.5509], ["O", 0.8723, 0.874, 0.984], ["Y", 0.3589, 0.567, 0.5239], ["O", 0.4716, 0.4385, 0.5617], ["O", 0.9279, 0.4775, 0.4773], ["O", 0.0863, 0.2386, 0.8712], ["O", 0.3852, 0.1295, 0.882], ["B", 0.7564, 0.2359, 0.6665], ["O", 0.9432, 0.2937, 0.9594], ["B", 0.0163, 0.7192, 0.6131], ["O", 0.2961, 0.9926, 0.9503], ["O", 0.048, 0.0959, 0.6807], ["O", 0.7232, 0.5844, 0.65], ["O", 0.4755, 0.8001, 0.9505], ["Y", 0.7404, 0.5043, 0.4991], ["Y", 0.4821, 0.0779, 0.8208], ["O", 0.8877, 0.9378, 0.6902], ["O", 0.7459, 0.285, 0.4918], ["O", 0.535, 0.7006, 0.8594], ["O", 0.1642, 0.5254, 0.7732], ["Y", 0.2877, 0.8625, 0.7118], ["Y", 0.7498, 0.234, 0.928], ["B", 0.1513, 0.3738, 0.5798], ["B", 0.9996, 0.978, 0.7021], ["B", 0.2476, 0.1532, 0.7845], ["O", 0.552, 0.955, 0.591], ["O", 0.7972, 0.6299, 0.8555], ["O", 0.194, 0.5007, 0.9545], ["B", 0.9528, 0.5818, 0.7167], ["O", 0.2606, 0.7728, 0.4891], ["O", 0.2673, 0.0786, 0.6965], ["O", 0.4374, 0.9629, 0.474], ["O", 0.8844, 0.8778, 0.452], ["O", 0.4304, 0.5224, 0.9013], ["B", 0.5595, 0.1679, 0.6535], ["O", 0.5517, 0.1293, 0.6955], ["O", 0.0747, 0.4407, 0.6059], ["O", 0.1544, 0.2358, 0.7762], ["O", 0.2995, 0.3833, 0.8639], ["O", 0.7639, 0.7065, 0.4866], ["O", 0.8265, 0.1903, 0.699], ["B", 0.4297, 0.6189, 0.6909], ["Y", 0.6618, 0.5001, 0.7078], ["Y", 0.0829, 0.8832, 0.8073], ["O", 0.3767, 0.3679, 0.9822], ["O", 0.1703, 0.9687, 0.6395], ["O", 0.7322, 0.4549, 0.7776], ["Y", 0.6453, 0.572, 0.9017], ["O", 0.623, 0.1151, 0.4528], ["Y", 0.1283, 0.4114, 0.8283], ["O", 0.8754, 0.0422, 0.5539], ["O", 0.7972, 0.5024, 0.9539], ["O", 0.1192, 0.6172, 0.4531], ["O", 0.9376, 0.3518, 0.7863], ["Y", 0.792, 0.749, 0.7904], ["O", 0.4605, 0.2216, 0.6345], ["O", 0.3659, 0.1785, 0.7703], ["O", 0.6276, 0.1085, 0.8798], ["O", 0.9347, 0.7969, 0.5936], ["O", 0.6624, 0.0964, 0.7871], ["O", 0.7107, 0.0373, 0.9573], ["O", 0.1693, 0.2469, 0.5856], ["Y", 0.5644, 0.5771, 0.6024], ["Y", 0.2541, 0.9964, 0.4976], ["Y", 0.2795, 0.8478, 0.5916], ["O", 0.9632, 0.4654, 0.6993], ["Y", 0.9525, 0.8848, 0.5266], ["O", 0.5211, 0.6712, 0.7189], ["B", 0.1497, 0.6393, 0.7581], ["O", 0.3135, 0.6625, 0.6884], ["O", 0.8427, 0.6351, 0.7267], ["O", 0.3622, 0.0278, 0.5609], ["Y", 0.7454, 0.189, 0.5587], ["Y", 0.4647, 0.311, 0.8957], ["O", 0.673, 0.8231, 0.7286], ["O", 0.9982, 0.0428, 0.857], ["O", 0.8656, 0.2075, 0.8714], ["O", 0.2056, 0.7478, 0.7683], ["B", 0.5608, 0.8197, 0.8516], ["B", 0.9222, 0.617, 0.849], ["Y", 0.0396, 0.2844, 0.7207], ["Y", 0.3727, 0.2649, 0.5607], ["Y", 0.51, 0.0142, 0.9286], ["B", 0.171, 0.0507, 0.6718], ["O", 0.1965, 0.8671, 0.868], ["O", 0.12, 0.1282, 0.9793], ["O", 0.9867, 0.5205, 0.8671], ["O", 0.0629, 0.6489, 0.7219], ["Y", 0.7826, 0.0386, 0.8385], ["O", 0.4637, 0.8747, 0.7445], ["Y", 0.0017, 0.4989, 0.9376], ["Y", 0.3713, 0.2524, 0.7015], ["O", 0.1263, 0.9474, 0.5538]]}, "definitions": "The barrier for holes is the channel's valence edge less the insulator's, and that for electrons is the insulator's conduction edge less the channel's. By our own rule, the glass's valence edge passes over one filled level for every 20 anions, which in oxides usually puts it 0.2 to 0.7 eV under the highest, and with nitrogen can put it further. Its conduction edge passes over up to as many empty levels that are spread over fewer than ten atoms.", "run_times": ["r²SCAN and HSE06 on the channel's crystal in our DFT code (8 atoms): 26 s on 16 vCPUs (Intel Xeon).", "melt, quench and vibrations of the glass with PET-MAD, 6 runs (110 atoms): 1,364 to 1,529 s each on 4 vCPUs (Intel Xeon).", "r²SCAN relaxation of the glass in our DFT code, 6 runs (110 atoms): 277 to 984 s each on 16 vCPUs (AMD EPYC, Intel Xeon).", "levels of the glass in our DFT code, once with HSE06 and twice with dielectric-dependent PBE0, 6 runs (110 atoms): 266 to 336 s each on 16 vCPUs (AMD EPYC).", "melt and quench of the insulator on the channel with PET-MAD, 10 runs (224 atoms): 528 to 1,653 s each on 16 vCPUs (AMD EPYC, Intel Xeon).", "r²SCAN relaxation of the stack in our DFT code, 10 runs (224 atoms): 111 to 186 s each on 16 vCPUs (AMD EPYC, Intel Xeon)."]}